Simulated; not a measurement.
{"what": "The least recoil energy that knocks GeH₂ off a surface, as in sputtering and in the ion step of plasma atomic layer etching", "surface": "Si₀.₅Ge₀.₅(100)-(2×1), with one H on each dimer atom, then modified (added HF: 1 in the cell, or 0.8 per nm²)", "kick": "It's given to the group GeH₂, led by its Ge, along the outward normal.", "series": "Other records change the material, its ending, the modifier, its coverage, the kicked atoms or the angle.", "method": "Born–Oppenheimer molecular dynamics in plane-wave PAW DFT, with r²SCAN in VASP, a cutoff of 400 eV and no dipole correction. It has a shifted 2×2 mesh, Gaussian smearing of 0.08 eV, whose free energy it follows, and the PAW files F, Ge, H and Si.", "search": "The kicked atoms are given one common velocity, and the rest start still, at 0 K. Velocity Verlet moves them on VASP's forces, with no thermostat and a time step that keeps each move under about 0.1 Å. As bonds stretch, the electrons are solved again from spin-polarised starts, and a lower state is taken. A trial near the threshold then goes back to about where that state became the lower. The energy that it still gains is added to the outward motion of the kicked atoms and their ligands. A trial ends once the leading atom has turned back, or has come clear, with whatever it carries, by 2.5 Å more than the covalent radii's sum and at least 4 Å, or by 0.8 Å less once it's over the whole slab and pulled by under 0.2 eV/Å. One that does neither in 1.6 ps or 700 steps, or that nears the slab's next image, counts as not leaving. One that is clear counts as leaving if it has energy to spare. That is its kinetic energy along the normal, less the binding that remains and the numerical drift of the total energy, of which a hot molecule, or one with atoms that weren't kicked, is charged only its rise's share. The binding comes from the slab and the fragment calculated apart, each neutral and as it stands. Kicks are tried until one that takes it off and one that doesn't lie within 6%. That assumes that a stronger kick never does less, which can fail where the atom runs into others or can take them with it. Where that seemed likely, a weaker kick was tried too.", "limits": "This is one site and one direction, and counts only the first flight. What leaves is taken to be neutral, and the electrons stay in their lowest state that was found. Their total spin is free to change, which a real flight may be too quick for, and would then cost more. There are no vibrations, which would spread the threshold, and no spin–orbit coupling, which would lower it for a heavy open-shell atom. It isn't the ion energy at which sputtering begins, since an ion passes on only part of its energy, and that has to be turned outwards.", "check_against_measurements": "Three thresholds in r²SCAN were checked against electron-beam damage. A threshold's largest part is the energy to free an atom, which was checked by 24 elements' cohesive energies, without zero-point or spin–orbit terms. In r²SCAN those are a mean of 0.36 eV (6%) off, and the differences between elements 0.51 eV (25%), of which 94% have the right sign. The three thresholds meet the marks that were set beforehand, and those differences miss theirs, of 20%. Neither check has a surface of this sort, so it's unchecked.", "slab": "FGe₂₈H₂₅Si₂₈, over 122 Å². The slab was cut from the bulk crystal, with 7 atomic layers and an H-capped back. The lowest 2 layers and their H are held. Of the surface before its modification: The alloy is one random arrangement, with each layer half Ge and every dimer Si–Ge, whereas Ge gathers at a real face. The modified layer is the lowest, in r²SCAN+rVV10 in our DFT code, of those that learned potentials proposed after 4,429 trial structures. A plasma leaves a layer that is less ordered, and often thicker. Its lattice is r²SCAN+rVV10's, from our DFT code. Its free atoms were relaxed in r²SCAN in VASP, to a largest force of 0.04 eV/Å.", "threshold_in_r²SCAN": {"eV": 5.25, "between_eV": [5.11, 5.391], "found": "as the middle of those two kicks, to within 2.7%", "the_Ge_leaves_just_above_it_as": "GeH₂", "ratio_to_the_frozen_removal_energy": 1.21}, "the_kicked_atoms": {"about": "In r²SCAN, before the kick. Bonds are judged by distance, up to 1.25 times the covalent radii's sum, but none is counted between a compound's cations, and only one for an H on a non-metal. Bader's charges scatter by about 0.1 e between like atoms, and divide a bond between the host's own atoms unreliably.", "kicked_mass_Da": 74.6, "depth_of_the_Ge_under_the_highest_atom_Å": 1.38, "bonds_to_the_rest_Å": {"Ge–Si": [2.39], "Ge–Ge": [2.43]}, "bonds_within_the_group_Å": {"Ge–H": [1.54, 1.54]}, "Bader_charges_e": {"the_kicked_Ge": 0.45, "the_whole_group": -0.12, "mean_of_the_atoms_that_hold_it": {"Ge": -0.12, "Si": 0.14}}, "the_slab's_gap_on_these_k_points_eV": 1.77}, "frozen_removal_energy": {"about": "The energy to take the kicked atoms far away with every atom frozen, theirs and the slab's, as single points on the r²SCAN structure. The slab and the free atoms are each neutral, and each the lowest that a few starting spins led to. The other methods start from r²SCAN's electronic states, and only rVV10 has long-range dispersion. Nothing relaxes, so it's more than a desorption energy.", "eV": {"r²SCAN": 4.33, "r²SCAN+rVV10": 4.52, "PBEsol": 4.35, "RPBE": 3.5, "HSE06": 4.32}, "the_methods": "agree that it costs energy", "spread_eV": 1.02, "spread_%_of_r²SCAN's": 23.7, "moments_in_r²SCAN_μB": {"free GeH₂": 0, "the slab that is left": 0.0}}, "trials_in_r²SCAN": [{"kick_eV": 5.11, "outcome": "the Ge turned back", "after_fs": 205, "steps_calculated": 137, "highest_rise_of_the_group's_centre_Å": 2.19, "drift_of_the_total_energy_%_of_the_kick": -0.6}, {"kick_eV": 5.391, "outcome": "GeH₂ leaves", "after_fs": 564, "steps_calculated": 376, "highest_rise_of_the_group's_centre_Å": 3.63, "kinetic_energy_along_the_normal_eV": 0.01, "binding_that_remains_eV": 0.05, "spare_eV": 0.02, "drift_of_the_total_energy_%_of_the_kick": -1.1}, {"kick_eV": 5.688, "outcome": "GeH₂ leaves", "after_fs": 162, "steps_calculated": 108, "highest_rise_of_the_group's_centre_Å": 2.89, "kinetic_energy_along_the_normal_eV": 0.29, "binding_that_remains_eV": 0.13, "spare_eV": 0.18, "drift_of_the_total_energy_%_of_the_kick": -0.3}, {"kick_eV": 6.355, "outcome": "GeH₂ leaves", "after_fs": 232, "steps_calculated": 155, "highest_rise_of_the_group's_centre_Å": 4.77, "kinetic_energy_along_the_normal_eV": 1.04, "binding_that_remains_eV": 0.01, "spare_eV": 1.06, "gained_by_changes_of_spin_state_eV": 0.01, "drift_of_the_total_energy_%_of_the_kick": -0.4}], "the_slowest_flight_that_left": {"about": "In r²SCAN, after the kick of 5.391 eV. The rise, the kinetic energy and the pull are along the normal, for the centre of mass of the kicked atoms with any ligands that hung on them, less any that have broken away. Their moment is that within the PAW spheres, which hold only part of it.", "columns": ["fs", "rise_Å", "kinetic_energy_eV", "the_cell's_potential_energy_eV", "pull_back_eV_per_Å", "moment_μB"], "rows": [[14.8, 0.54, 4.54, 0.8, 2.69, 0.0], [29.8, 1.01, 3.11, 2.02, 3.23, 0.0], [50.8, 1.51, 1.51, 3.31, 2.97, 0.0], [85.3, 2.01, 0.45, 4.13, 1.12, 0.0], [154.3, 2.51, 0.09, 4.51, 0.35, 0.0], [289.3, 3.0, 0.03, 4.57, 0.03, 0.0], [494.8, 3.5, 0.02, 4.57, 0.03, 0.0]], "hardest_pull_eV_per_Å": 3.24, "at_a_rise_of_Å": 1.13, "as_GeH₂_comes_clear": {"angle_from_the_normal_deg": 13, "kinetic_energy_of_its_sideways_motion_eV": 0.0, "kinetic_energy_of_its_rotation_and_vibration_eV": 0.01, "kinetic_energy_of_the_slab_eV": 0.68, "largest_move_of_an_atom_of_the_slab_Å": 0.41}}, "tests_of_the_method": {"The frozen removal energy in r²SCAN on a Γ-centred 3×3 mesh": {"eV": 4.32, "difference_eV": -0.01, "difference_%": -0.1}}, "structure": {"about": "In Å, with atoms counted from 0.", "cell": [[11.067, 0.0, 0.0], [0.0, 11.067, 0.0], [0.0, 0.0, 24.6]], "symbols": ["Si", "Si", "Ge", "Si", "Ge", "Si", "Ge", "Ge", "Ge", "Si", "Ge", "Si", "Si", "Si", "Ge", "Ge", "H", "H", "H", "H", "H", "H", "H", "H", "H", "H", "H", "H", "H", "H", "H", "H", "Si", "Ge", "Ge", "Si", "Ge", "Si", "Si", "Ge", "Si", "Ge", "Si", "Ge", "Si", "Ge", "Ge", "Si", "Ge", "Si", "Si", "Ge", "Si", "Ge", "Ge", "Si", "Ge", "Si", "Si", "Ge", "Ge", "Ge", "Si", "Si", "Si", "Ge", "Si", "Ge", "Si", "Ge", "Si", "Ge", "H", "H", "H", "H", "H", "H", "F", "H", "H", "H"], "positions": [[8.3, 5.533, 2.959], [0.0, 8.3, 2.959], [8.3, 0.0, 2.959], [0.0, 2.767, 2.959], [2.767, 5.533, 2.959], [5.533, 8.3, 2.959], [2.767, 0.0, 2.959], [5.533, 2.767, 2.959], [9.683, 4.15, 4.343], [1.383, 6.917, 4.343], [9.683, 9.683, 4.343], [1.383, 1.383, 4.343], [4.15, 4.15, 4.343], [6.917, 6.917, 4.343], [4.15, 9.683, 4.343], [6.917, 1.383, 4.343], [7.483, 4.721, 2.046], [9.133, 6.326, 2.044], [0.831, 9.102, 2.049], [10.237, 7.505, 2.044], [7.467, 10.225, 2.018], [9.121, 0.841, 2.006], [10.257, 1.954, 2.036], [0.807, 3.582, 2.037], [3.584, 6.371, 2.0], [1.93, 4.685, 2.029], [6.342, 9.119, 2.042], [4.724, 7.488, 2.036], [1.928, 10.234, 2.017], [3.598, 0.842, 2.015], [6.372, 3.599, 2.017], [4.704, 1.916, 2.021], [0.052, 5.525, 5.701], [2.757, 8.276, 5.745], [11.062, 0.051, 5.765], [2.728, 2.789, 5.668], [5.532, 5.536, 5.722], [8.276, 8.292, 5.685], [5.534, 11.05, 5.718], [8.332, 2.744, 5.786], [1.366, 4.118, 7.092], [4.162, 6.917, 7.23], [1.401, 9.708, 7.057], [4.094, 1.362, 7.029], [6.937, 4.17, 7.063], [9.692, 6.92, 7.029], [6.914, 9.666, 7.13], [9.712, 1.407, 7.234], [2.71, 5.46, 8.585], [5.57, 8.32, 8.612], [2.733, 11.012, 8.425], [5.532, 2.779, 8.37], [8.281, 5.549, 8.368], [11.099, 8.368, 8.43], [8.308, 11.063, 8.613], [0.04, 2.794, 8.554], [4.219, 4.083, 9.948], [6.987, 6.846, 9.843], [4.127, 9.742, 9.851], [6.822, 1.445, 9.944], [9.629, 4.239, 9.863], [1.314, 6.947, 9.943], [9.732, 9.635, 9.922], [1.433, 1.329, 9.822], [6.065, 5.085, 11.106], [8.791, 7.783, 11.136], [4.991, 0.453, 11.121], [7.772, 3.329, 11.177], [10.526, 6.049, 11.153], [2.913, 8.233, 11.253], [-0.033, 11.138, 11.164], [3.253, 2.183, 11.154], [8.361, 8.153, 12.571], [0.685, 10.484, 12.285], [2.831, 2.528, 12.599], [8.155, 3.014, 12.636], [3.94, 7.226, 11.817], [5.343, 0.048, 12.511], [-1.042, 12.196, 11.877], [5.727, 5.492, 12.499], [10.859, 5.655, 12.551], [2.251, 8.935, 12.45]], "held_atoms": [0, 1, 2, 3, 4, 5, 6, 7, 8, 9, 10, 11, 12, 13, 14, 15, 16, 17, 18, 19, 20, 21, 22, 23, 24, 25, 26, 27, 28, 29, 30, 31], "kicked_atoms": [69, 76, 81], "direction_of_the_kick": [0, 0, 1], "moves_of_over_0.2_Å_by_the_end_of_the_trial_at_5.391_eV": {"Ge 61": [0.27, 0.23, 0.2], "Ge 69": [-0.23, 0.14, 3.67], "H 73": [0.34, -0.11, -0.19], "H 76": [-1.83, 0.38, 1.83], "F 78": [0.09, -0.27, 0.2], "H 81": [1.55, -1.69, 2.63]}}, "run_times": ["r²SCAN relaxation in VASP (82 atoms): 538 s on 32 vCPUs (AMD EPYC).", "single point in VASP (r²SCAN), 7 runs (79 to 82 atoms): 143 to 598 s each on 32 vCPUs (AMD EPYC, Intel Xeon).", "single points of a free atom or molecule in VASP, in several spin states (r²SCAN), 4 runs (3 atoms): 54 to 72 s each on 16 vCPUs (AMD EPYC, Intel Xeon).", "a leg of a r²SCAN trajectory in VASP, 6 runs (82 atoms): 2,385 to 4,881 s each on 32 vCPUs (AMD EPYC, Intel Xeon).", "single points in VASP (r²SCAN, r²SCAN+rVV10, PBEsol, RPBE), 2 runs (79 to 82 atoms): 179 to 258 s each on 32 vCPUs (AMD EPYC).", "single points of a free atom or molecule in VASP, in several spin states (r²SCAN, r²SCAN+rVV10, PBEsol, RPBE) (3 atoms): 113 s on 16 vCPUs (AMD EPYC).", "r²SCAN single point in VASP, with Bader's charges by critic2 (82 atoms): 108 s on 32 vCPUs (Intel Xeon).", "single points in VASP (r²SCAN, HSE06), 2 runs (79 to 82 atoms): 750 to 1,380 s each on 32 vCPUs (AMD EPYC, Intel Xeon).", "single points of a free atom or molecule in VASP, in several spin states (r²SCAN, HSE06) (3 atoms): 81 s on 16 vCPUs (AMD EPYC)."]}